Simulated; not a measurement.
{"formula": "PbCrIO6", "space_group": "P312", "property": "relaxed structure and formation energy", "method": {"name": "r²SCAN", "program": "dft", "known_error": "On oxides and halides in our tests, it missed measured formation enthalpies by 0.07 eV per atom and volumes by 1% on average. Its competing phases and elements may have used any of our builds. Put on one zero, their energies agreed within 0.13 meV per atom in nine of ten, but about one magnetic run in fifty ended in another state."}, "notes": ["A learned potential took the relaxation's first steps, and DFT finished it. No distortion of lower symmetry was looked for, except any that an order of spins or orbitals brings, so the crystal may be unstable against one.", "The values with spin–orbit coupling rest on a further run, with no atom moved and the spins started along c. All the others leave it out. In our tests on four compounds of Pb, formation energies lay 0.12 eV per atom below measured enthalpies on average without the coupling, and 0.03 below with it.", "The hull is built from a list of measured and predicted phases of these elements, in the same method. Most of those were relaxed by a learned potential and then loosely by DFT, which in a few left the potential's cell as it was.", "In our tests the cohesive energies of 22 transition metals missed by 0.4 eV per atom on average, and a compound carries its elements' errors in proportion.", "Without spin–orbit coupling, which lowers free atoms of Tl, Pb, Bi and Po, the cohesive energy is too high.", "Our list of phases has no other structure of this formula, so none was compared.", "Its gap is called direct or indirect in the zone of the magnetic cell, which is twice as large as the crystal's primitive cell and folds its bands.", "With spin–orbit coupling a gap in r²SCAN is usually too narrow, so it needn't be nearer the real one than the gap without.", "r²SCAN can choose the wrong magnetic order, or give one to a crystal that really has none."], "caution": "Some of these results are doubtful; see the notes after them.", "values": {"formation_energy_eV_per_atom": -1.192, "energy_above_hull_meV_per_atom": 62, "cohesive_energy_eV_per_atom": 3.93, "band_gap_eV": 1.89, "gap_is_direct": false, "least_direct_gap_eV": 2.02, "density_g_per_cm3": 6.4, "volume_Å3_per_atom": 13.89, "magnetic_order": "antiferromagnetic", "kind_of_order_is_decided_in_this_method": true, "net_moment_μB_per_formula_unit": 0.0, "formation_energy_with_spin_orbit_eV_per_atom": -1.141, "band_gap_with_spin_orbit_eV": 1.73, "dimensions_of_bonding": 3, "is_polar": false, "nearest_neighbours_Å": {"I–O": 1.9, "Cr–O": 1.98, "Pb–O": 2.55}, "neighbours": {"Pb": "6 O at 2.55 Å [PbO₆ octahedron, angles 83 to 99°]", "Cr": "6 O at 1.98 Å [CrO₆ octahedron, angles 78 to 96°]", "I": "6 O at 1.90 Å [IO₆ octahedron, angles 82 to 96°]", "O": "1 I at 1.90 Å, 1 Cr at 1.98 Å (I–O–Cr 100°) and 1 Pb at 2.55 Å"}, "lowest_mixture_of_other_formulas": [{"formula": "Pb(IO3)2", "space_group": "Pbcn", "share_of_atoms": 0.5, "formation_energy_eV_per_atom": -0.604, "structure_is_from": "the Materials Project"}, {"formula": "PbCrO4", "space_group": "P2_1/c", "share_of_atoms": 0.333, "formation_energy_eV_per_atom": -1.765, "structure_is_from": "the Materials Project"}, {"formula": "CrO2", "space_group": "P4_2/mnm", "share_of_atoms": 0.167, "formation_energy_eV_per_atom": -2.185, "structure_is_from": "the Materials Project"}], "energy_above_that_mixture_meV_per_atom": 62}, "structure": {"cell": {"a": 5.16, "c": 5.42}, "sites": [["Pb", "1a", 0, 0, 0], ["Cr", "1d", "1/3", "2/3", 0.5], ["I", "1f", "2/3", "1/3", 0.5], ["O", "6l", 0.3835, 0.0121, 0.697]], "relaxed_in": "r²SCAN", "before_relaxation": {"source": "a calculated one from the Alexandria database", "space_group": "P312", "cell": {"a": 5.248, "c": 5.445}, "sites": [["Pb", "1a", 0, 0, 0], ["Cr", "1d", "1/3", "2/3", 0.5], ["I", "1f", "2/3", "1/3", 0.5], ["O", "6l", 0.3849, 0.015, 0.6992]]}}, "notes_on_the_results": {"notes": ["Through its 6 O, Pb shares corners with 6 Cr and 6 I. Through its 6 O, Cr shares edges with 3 I, and corners with 6 Pb. Through its 6 O, I shares edges with 3 Cr, and corners with 6 Pb.", "The formation energy is relative to fcc Pb, antiferromagnetic bcc Cr, solid I₂ and O₂ molecules.", "A non-collinear magnetic order, of which none was calculated, is likely to be lower.", "Without a U, the gap in r²SCAN of a compound with moments on an open d shell can be several times too narrow."]}, "run_times": {"relaxation_and_ground_state": ["The learned potential PET-OMat, first guess at the structure, which DFT may not use (9 atoms): 6 s on 4 vCPUs (AMD EPYC).", "r²SCAN single point, 8 runs: from 6 s (9 atoms, 4×4×4 k-mesh, light settings) to 41 s (9 atoms, 8×8×8 k-mesh, spin-polarised) on 4 vCPUs (Intel Xeon), summing to 2.5 min.", "r²SCAN single point, 2 runs (spin-polarised): 12 s (36 atoms, 16 k-points, light settings) and 39 s (18 atoms, 256 k-points) on 16 vCPUs (Intel Xeon).", "r²SCAN relaxation (9 atoms, 81 k-points, spin-polarised, 6 steps): 28 s on 4 vCPUs (Intel Xeon).", "r²SCAN relaxation (18 atoms, 36 k-points, spin-polarised, 4 steps): 14 s on 16 vCPUs (Intel Xeon).", "r²SCAN single point with band energies, 2 runs (18 atoms, 256 k-points, spin-polarised): 13 s (bands at 24 k-points) and 21 s (bands at 78 k-points) on 16 vCPUs (AMD EPYC).", "r²SCAN single point with band energies (18 atoms, 30 k-points, bands at 11 k-points, spin-polarised): 37 s on 4 vCPUs (Intel Xeon).", "r²SCAN+SOC single point with band energies, 2 runs (18 atoms, 30 k-points): 22 s (bands at 11 k-points) and 26 s (with a search for the band edges over many further k-points) on 16 vCPUs (Intel Xeon).", "Together these used 54 vCPU-minutes."]}}